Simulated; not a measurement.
{"material": "Li(110) on Sr-ended SrHfO₃(010) (orthorhombic perovskite structure)", "family": "metal films on oxides and halides", "design": {"metal": "Li(110)", "substrate": "SrHfO3(010):Sr"}, "interface": "Li(110) on Sr-ended SrHfO₃(010) (orthorhombic perovskite structure)", "metal_structure": "bcc", "model": "A clean film on a clean face, at 0 K. It is strained to a common cell with at least six of its atoms to a layer, and never to a smaller one or a multiple of that, even where the two lattices match, so it usually meets the face at many different sites. The work of adhesion is the work to part them, or twice the metal's surface energy if that is less. The contact angle follows from it by the Young–Dupré equation.", "method": "r²SCAN+rVV10 with PAW at 450 eV, in the DFT code. The learned potential PET-MAD searched for the face's reconstruction and the film's placing, and DFT relaxed the lowest that it found, with the ceramic's lower half held and the film's outer layers rigid. There is no dipole correction. Each material's crystal and surface energy, and an insulator's band edges, were calculated once beforehand, and aren't among this design's timed runs.", "check_against_measurements": {"summary": "The work of adhesion was compared with published wetting, mostly read at second hand (Harding 1970, Ogino 1973, Li 1992, Gladkikh 2015, and others). Nearly all is of liquid drops, whose works were divided by 0.78, the median ratio of the liquids' measured tensions to the calculated surface energies. On 46 pairs, changes were 0.73 J/m² off, against 0.84 for predicting none, but changes of substrate alone were no better than predicting none, and Fe, Co and Ni on silica came out about 1 J/m² too low. So the least change is supported only for a change of metal. A single contact angle, fitted to all pairs, does better, at 0.60. Pairs that reacted in the laboratory were left out, though some are allowed here, such as Ti on MgO. The angle was not scored, and the height and the barrier are unchecked. Three pairs that were found later, on Y₂O₃ and BaTiO₃, were missed by 0.4 to 0.6 J/m², and leave those figures nearly as they are. Only 16 of the listed crystals were compared, so the rest are unchecked, as are films of Sb, Bi and compounds.", "properties": {"work of adhesion": {"bar": "missed, with an error in a change of 0.73 J/m² where at most 0.45 was allowed, and 73% of signs right where 80% were needed", "least_change_taken_as_resolved": "0.8 J/m²"}}, "failed": {"a work of adhesion's change between two substrates": "an error in a change of 0.68 J/m², against a bar of 0.45 and 0.60 for predicting no change"}}, "warnings": ["This face's ending names its highest atoms, or an ionic crystal's highest cation, which needn't make up its whole outer plane."], "caution": "Some of these results are doubtful; see the notes after them.", "work_of_adhesion_J_per_m2": 0.97, "work_to_part_J_per_m2": 0.97, "work_to_part_before_sides_relax_J_per_m2": 1.23, "work_to_part_by_PET_MAD_J_per_m2": 0.86, "given_back_as_sides_relax_J_per_m2": {"film": 0.23, "ceramic": 0.03}, "contact_angle_degrees": 40, "metal_surface_energy_J_per_m2": 0.55, "ceramic_surface_energy_mean_of_both_faces_J_per_m2": 1.52, "first_layer_above_highest_ceramic_atom_angstrom": 2.61, "first_layer_to_nearest_ceramic_atom": {"Li–Sr": {"least_angstrom": 3.3, "mean_angstrom": 3.46, "film_atoms": 12, "film_atoms_near_the_least": 11, "near_means_within_angstrom": 0.35}, "Li–O": {"least_angstrom": 1.82, "mean_angstrom": 3.09, "film_atoms": 12, "film_atoms_near_the_least": 6, "near_means_within_angstrom": 0.35}, "Li–Hf": {"least_angstrom": 3.83, "mean_angstrom": 4.89, "film_atoms": 12, "film_atoms_near_the_least": 6, "near_means_within_angstrom": 0.35}}, "in_the_top_angstrom_of_a_cell_of_the_bare_face": "2 O and 2 Sr", "area_angstrom2": 99.8, "film_principal_strains": [0.0142, -0.0392], "angle_as_laid_between_film_shortest_in_plane_bond_and_face_shortest_repeat_degrees": 0.0, "k_mesh": [5, 2, 1], "electron_barrier_with_HSE06_edges_eV": 1.67, "ceramic_HSE06_gap_on_its_mesh_eV": 5.88, "barrier_range_over_the_middle_atoms_eV": 0.54, "barrier_definition": "The bulk's HSE06 conduction edge, lined up on the electrostatic potential at the slab's middle atoms, less the slab's r²SCAN+rVV10 Fermi level. The range is the span of those atoms' line-ups. That span is between single sites of a thin, relaxed slab, and isn't the mean's error. In 173 test designs the innermost atoms alone moved the mean by at most about 0.25 eV.", "bulk_HSE06_and_r2SCAN_edges_seconds_on_16_CPUs": 79, "crystals": ["SrHfO₃ is indexed in Pnma, with a = 5.781 Å, b = 8.139 Å, c = 5.754 Å, as DFT relaxed it. It started from the Materials Project's entry mp-3378, which PET-MAD relaxed first."], "structure_relaxed_by_PET_MAD": {"cell_angstrom": [[0.0, 5.781, 0.0], [-17.261, 0.0, 0.0], [0.0, 0.0, 27.704]], "elements": ["Sr", "Sr", "Sr", "Sr", "Sr", "Sr", "O", "O", "O", "O", "O", "O", "O", "O", "O", "O", "O", "O", "Hf", "Hf", "Hf", "Hf", "Hf", "Hf", "O", "O", "O", "O", "O", "O", "Sr", "Sr", "Sr", "Sr", "Sr", "Sr", "O", "O", "O", "O", "O", "O", "O", "O", "O", "O", "O", "O", "Hf", "Hf", "Hf", "Hf", "Hf", "Hf", "O", "O", "O", "O", "O", "O", "Li", "Li", "Li", "Li", "Li", "Li", "Li", "Li", "Li", "Li", "Li", "Li", "Li", "Li", "Li", "Li", "Li", "Li", "Li", "Li", "Li", "Li", "Li", "Li", "Li", "Li", "Li", "Li", "Li", "Li", "Li", "Li", "Li", "Li", "Li", "Li", "Li", "Li", "Li", "Li", "Li", "Li", "Li", "Li", "Li", "Li", "Li", "Li"], "positions_angstrom": [[-11.552, 0.158, 11.652], [-5.8, 0.148, 11.648], [-0.058, 0.126, 11.651], [-8.583, 3.051, 11.655], [-2.825, 3.031, 11.652], [-14.33, 3.023, 11.644], [-6.09, 2.78, 11.839], [-0.335, 2.774, 11.846], [-11.832, 2.813, 11.846], [-8.295, 5.715, 11.845], [-2.55, 5.685, 11.85], [-14.038, 5.655, 11.834], [-9.876, 1.637, 10.056], [-4.126, 1.626, 10.057], [-15.634, 1.618, 10.06], [-10.259, 4.526, 10.057], [-4.505, 4.513, 10.058], [-16.01, 4.506, 10.06], [-8.639, 0.009, 9.803], [-2.889, -0.002, 9.805], [-14.392, -0.007, 9.802], [-11.497, 2.897, 9.802], [-5.749, 2.889, 9.8], [-17.254, 2.882, 9.805], [-6.991, 1.238, 9.538], [-1.238, 1.229, 9.547], [-12.746, 1.239, 9.561], [-7.392, 4.133, 9.559], [-1.637, 4.125, 9.562], [-13.144, 4.126, 9.537], [-8.598, 2.738, 7.725], [-2.844, 2.738, 7.725], [-14.352, 2.738, 7.725], [-5.786, 5.629, 7.725], [-0.032, 5.629, 7.725], [-11.54, 5.629, 7.725], [-9.036, 0.087, 7.725], [-3.282, 0.087, 7.725], [-14.79, 0.087, 7.725], [-11.102, 2.977, 7.725], [-5.348, 2.977, 7.725], [-16.856, 2.977, 7.725], [-7.269, 4.258, 6.043], [-1.515, 4.258, 6.043], [-13.023, 4.258, 6.043], [-7.115, 1.368, 6.042], [-1.362, 1.368, 6.042], [-12.869, 1.368, 6.042], [-11.451, 2.867, 5.801], [-5.697, 2.867, 5.801], [-17.205, 2.867, 5.801], [-8.687, 5.758, 5.801], [-2.933, 5.758, 5.801], [-14.44, 5.758, 5.801], [-10.18, 4.439, 5.5], [-4.426, 4.439, 5.5], [-15.933, 4.439, 5.5], [-9.958, 1.549, 5.503], [-4.205, 1.549, 5.503], [-15.712, 1.549, 5.503], [-25.719, 5.894, 13.674], [-23.16, 8.671, 13.662], [-26.343, 3.273, 15.246], [-22.65, 5.561, 15.274], [-20.003, 5.776, 13.692], [-16.743, 5.446, 15.26], [-14.786, 8.209, 15.239], [-20.595, 8.664, 15.256], [-17.402, 2.828, 13.679], [-14.228, 5.708, 13.645], [-28.27, 6.112, 15.207], [-28.935, 8.774, 13.681], [-27.0, 7.34, 17.404], [-24.005, 8.038, 16.745], [-27.772, 4.41, 17.452], [-24.841, 5.17, 17.175], [-21.278, 6.852, 17.417], [-18.296, 7.739, 16.9], [-15.91, 9.343, 17.468], [-21.779, 3.975, 17.534], [-18.935, 4.841, 17.104], [-15.584, 6.464, 17.539], [-12.656, 7.736, 17.194], [-13.339, 4.841, 16.563], [-25.865, 6.907, 19.748], [-22.988, 7.871, 19.748], [-25.865, 4.017, 19.748], [-22.988, 4.98, 19.748], [-20.111, 5.944, 19.748], [-17.234, 6.907, 19.748], [-14.358, 7.871, 19.748], [-20.111, 8.834, 19.748], [-17.234, 4.017, 19.748], [-14.358, 4.98, 19.748], [-28.742, 5.944, 19.748], [-28.742, 8.834, 19.748], [-27.304, 7.871, 22.204], [-24.427, 8.834, 22.204], [-27.304, 4.98, 22.204], [-24.427, 5.944, 22.204], [-21.55, 6.907, 22.204], [-18.673, 7.871, 22.204], [-15.796, 8.834, 22.204], [-21.55, 4.017, 22.204], [-18.673, 4.98, 22.204], [-15.796, 5.944, 22.204], [-12.919, 6.907, 22.204], [-12.919, 4.017, 22.204]]}, "structure_relaxed_by_DFT": {"cell_angstrom": [[0.0, 5.781, 0.0], [-17.261, 0.0, 0.0], [0.0, 0.0, 27.704]], "elements": ["Sr", "Sr", "Sr", "Sr", "Sr", "Sr", "O", "O", "O", "O", "O", "O", "O", "O", "O", "O", "O", "O", "Hf", "Hf", "Hf", "Hf", "Hf", "Hf", "O", "O", "O", "O", "O", "O", "Sr", "Sr", "Sr", "Sr", "Sr", "Sr", "O", "O", "O", "O", "O", "O", "O", "O", "O", "O", "O", "O", "Hf", "Hf", "Hf", "Hf", "Hf", "Hf", "O", "O", "O", "O", "O", "O", "Li", "Li", "Li", "Li", "Li", "Li", "Li", "Li", "Li", "Li", "Li", "Li", "Li", "Li", "Li", "Li", "Li", "Li", "Li", "Li", "Li", "Li", "Li", "Li", "Li", "Li", "Li", "Li", "Li", "Li", "Li", "Li", "Li", "Li", "Li", "Li", "Li", "Li", "Li", "Li", "Li", "Li", "Li", "Li", "Li", "Li", "Li", "Li"], "positions_angstrom": [[-11.542, 0.182, 11.676], [-5.786, 0.165, 11.663], [-0.046, 0.148, 11.666], [-8.593, 3.076, 11.676], [-2.836, 3.055, 11.667], [-14.344, 3.042, 11.66], [-6.115, 2.777, 11.817], [-0.359, 2.769, 11.821], [-11.866, 2.819, 11.825], [-8.266, 5.716, 11.823], [-2.527, 5.692, 11.829], [-14.015, 5.652, 11.809], [-9.863, 1.662, 10.049], [-4.115, 1.648, 10.045], [-15.625, 1.636, 10.047], [-10.271, 4.552, 10.051], [-4.515, 4.536, 10.047], [-16.02, 4.528, 10.048], [-8.631, 0.021, 9.807], [-2.88, 0.01, 9.808], [-14.382, 0.002, 9.801], [-11.504, 2.91, 9.808], [-5.755, 2.899, 9.804], [-17.258, 2.892, 9.805], [-6.988, 1.245, 9.511], [-1.238, 1.24, 9.521], [-12.743, 1.248, 9.539], [-7.395, 4.139, 9.537], [-1.638, 4.133, 9.538], [-13.147, 4.132, 9.506], [-8.598, 2.738, 7.725], [-2.844, 2.738, 7.725], [-14.352, 2.738, 7.725], [-5.786, 5.629, 7.725], [-0.032, 5.629, 7.725], [-11.54, 5.629, 7.725], [-9.036, 0.087, 7.725], [-3.282, 0.087, 7.725], [-14.79, 0.087, 7.725], [-11.102, 2.977, 7.725], [-5.348, 2.977, 7.725], [-16.856, 2.977, 7.725], [-7.269, 4.258, 6.043], [-1.515, 4.258, 6.043], [-13.023, 4.258, 6.043], [-7.115, 1.368, 6.042], [-1.362, 1.368, 6.042], [-12.869, 1.368, 6.042], [-11.451, 2.867, 5.801], [-5.697, 2.867, 5.801], [-17.205, 2.867, 5.801], [-8.687, 5.758, 5.801], [-2.933, 5.758, 5.801], [-14.44, 5.758, 5.801], [-10.18, 4.439, 5.5], [-4.426, 4.439, 5.5], [-15.933, 4.439, 5.5], [-9.958, 1.549, 5.503], [-4.205, 1.549, 5.503], [-15.712, 1.549, 5.503], [-25.666, 5.916, 13.664], [-23.193, 8.67, 13.649], [-26.425, 3.293, 15.207], [-22.608, 5.572, 15.234], [-19.956, 5.804, 13.69], [-16.722, 5.337, 15.228], [-14.898, 8.137, 15.193], [-20.616, 8.699, 15.216], [-17.451, 2.817, 13.659], [-14.198, 5.709, 13.623], [-28.194, 6.15, 15.186], [-28.991, 8.791, 13.676], [-26.991, 7.439, 17.424], [-24.02, 8.031, 16.686], [-27.812, 4.495, 17.461], [-24.859, 5.16, 17.12], [-21.264, 6.891, 17.394], [-18.263, 7.672, 16.793], [-15.867, 9.327, 17.481], [-21.786, 4.01, 17.533], [-18.906, 4.774, 17.136], [-15.558, 6.425, 17.519], [-12.687, 7.676, 17.159], [-13.328, 4.762, 16.404], [-25.871, 6.906, 19.729], [-22.994, 7.869, 19.729], [-25.871, 4.015, 19.729], [-22.994, 4.979, 19.729], [-20.117, 5.942, 19.729], [-17.24, 6.906, 19.729], [-14.363, 7.869, 19.729], [-20.117, 8.833, 19.729], [-17.24, 4.015, 19.729], [-14.363, 4.979, 19.729], [-28.748, 5.942, 19.729], [-28.748, 8.833, 19.729], [-27.309, 7.869, 22.186], [-24.432, 8.833, 22.186], [-27.309, 4.979, 22.186], [-24.432, 5.942, 22.186], [-21.555, 6.906, 22.186], [-18.678, 7.869, 22.186], [-15.802, 8.833, 22.186], [-21.555, 4.015, 22.186], [-18.678, 4.979, 22.186], [-15.802, 5.942, 22.186], [-12.925, 6.906, 22.186], [-12.925, 4.015, 22.186]]}, "notes_on_the_results": {"warnings": ["The first layer's atoms have moved sideways against one another by 0.8 Å in rms, so that layer has turned or rearranged under the rest of the film, and the results are for that structure. In PET-MAD this placing takes 0.86 J/m² to part, against a median of 0.84 for all 16."]}, "run_times": ["search of a film's placings with PET-MAD (108 atoms): 131 s on 16 vCPUs (AMD EPYC).", "r²SCAN+rVV10 relaxation of a slab, 5 runs (48 to 108 atoms): 33 to 362 s each on 16 vCPUs (AMD EPYC, Intel Xeon).", "r²SCAN+rVV10 levels of a slab (108 atoms): 95 s on 16 vCPUs (AMD EPYC)."]}